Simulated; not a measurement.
{"formula": "Hg3Te2Cl2", "space_group": "I2_13", "property": "Seebeck coefficient against doping and temperature", "of": {"carriers": "holes"}, "method": {"name": "Boltzmann equation at a constant relaxation time, on r²SCAN's bands with spin–orbit coupling and without rVV10", "program": "The DFT code and BoltzTraP2 26.3.1", "known_error": "In our only tests with gaps over 1 eV in r²SCAN, on three oxides and TiCoSb, whose gaps reach 2.2 eV, it fell short of all 14 measured coefficients, typically by a third."}, "notes": ["BoltzTraP2 interpolated the bands from 149 k-points that symmetry leaves distinct, and misses further points near the edges by about 2 meV.", "Each mass is that of one parabolic band with as many holes and the same conductivity or Seebeck coefficient.", "While one sign of carrier conducts, the coefficient depends on how the relaxation time changes with energy, and not on its length. The second set of values has scattering in proportion to the density of states, which in doped crystals missed measurements by more, nearly always falling short, and sometimes had the wrong sign.", "Doping only moves the Fermi level in the static crystal's bands, which is crude at 10²¹ per cm³. Phonon drag and polarons are left out, and whether the crystal can be so doped or so heated isn't calculated.", "The remaining notes are on the crystal's structure and ground state.", "The gap in r²SCAN+rVV10 is typically 20 to 30% too narrow, by our tests."], "caution": "Some of these results are doubtful; see the notes after them.", "values": {"net_doping_per_cm3": [1e+18, 1e+19, 1e+20, 1e+21], "seebeck_coefficient_microvolt_per_K": {"300 K": [743, 544, 347, 157], "600 K": [801, 603, 404, 206], "900 K": [828, 629, 431, 231]}, "seebeck_coefficient_with_scattering_by_density_of_states_microvolt_per_K": {"300 K": [693, 495, 299, 126], "600 K": [790, 592, 394, 205], "900 K": [829, 630, 432, 236]}, "conductivity_over_relaxation_time_1e18_per_ohm_m_s": {"300 K": [0.012, 0.12, 1.2, 11], "600 K": [0.0091, 0.091, 0.91, 8.5], "900 K": [0.0074, 0.074, 0.73, 7.0]}, "fermi_level_below_the_valence_band_top_eV": {"300 K": [-0.16, -0.1, -0.04, 0.03], "600 K": [-0.38, -0.26, -0.14, -0.01], "900 K": [-0.61, -0.44, -0.26, -0.07]}, "conductivity_mass_in_electron_masses": {"300 K": [2.3, 2.3, 2.3, 2.6], "600 K": [3.1, 3.1, 3.1, 3.3], "900 K": [3.8, 3.8, 3.8, 4.0]}, "seebeck_mass_in_electron_masses": {"300 K": [6.9, 6.9, 6.9, 6.5], "600 K": [5.4, 5.4, 5.4, 5.1], "900 K": [4.4, 4.4, 4.4, 4.2]}, "highest_power_factor_over_relaxation_time_1e10_W_per_m_K2_s": {"300 K": 28, "600 K": 36, "900 K": 37}, "doping_at_that_power_factor_per_cm3": {"300 K": 8e+20, "600 K": 1e+21, "900 K": 1e+21}, "seebeck_coefficient_at_that_power_factor_microvolt_per_K": {"300 K": 172, "600 K": 206, "900 K": 231}, "gap_of_these_bands_eV": 2.06}, "structure": {"cell": {"a": 9.312}, "sites": [["Hg", "12b", 0.3129, 0, 0.25], ["Te", "8a", 0.2861, 0.2861, 0.2861], ["Cl", "8a", 0.0272, 0.0272, 0.0272]], "relaxed_in": "r²SCAN+rVV10", "starting_structure": "a measured one from the Crystallography Open Database"}, "ground_state": {"method": "r²SCAN+rVV10", "program": "dft", "energy_above_hull_meV_per_atom": 0, "magnetic_order": "none"}, "notes_on_the_results": {"notes": ["The bands have a gap of 2.06 eV, against a gap of 2.12 eV without spin–orbit coupling.", "Within 0.3 eV of their top, the valence bands have maxima at N (6 valleys), at N (6 valleys, in one spin–orbit branch, 0.09 eV lower), at Γ (one valley, in one spin–orbit branch, 0.19 eV lower) and at Γ (one valley, shared by 2 bands, 0.21 eV lower). Valleys with a barrier of under 15 meV between them count as one. Where the coupling parts the spins, a valley that is named for a point may lie beside it.", "The highest power factor is sought among the dopings of 10¹⁷ to 10²¹ per cm³ that give the coefficient the carriers' own sign, and leave the Fermi level within 0.5 eV of the gap. At 600 and 900 K it is still rising at one of those limits.", "The remaining notes are on the crystal's structure and ground state.", "An estimate puts this formula's other structure higher. It rests on a stored DFT result in the DFT code's r²SCAN, shifted by a fit to the scale of the DFT code's r²SCAN+rVV10. Only the shift depends on a structure that a learned potential relaxed."]}, "run_times": {"this_property": ["r²SCAN single point, 2 runs (14 atoms): 10 s (3×3×3 k-mesh) and 11 s (5×5×5 k-mesh) on 4 vCPUs.", "r²SCAN single point with band energies, 4 runs (14 atoms, 3×3×3 k-mesh): from 20 s (bands at 33 k-points) to 49 s (bands at 38 k-points) on 4 vCPUs, summing to 2.4 min.", "r²SCAN+SOC single point with band energies, 3 runs (14 atoms, 3×3×3 k-mesh): from 12 s (bands at 11 k-points) to 3.0 min (bands at 86 k-points) on 16 vCPUs, summing to 4.3 min.", "BoltzTraP2, band interpolation and Boltzmann transport (14 atoms, 42 bands, 149 irreducible k-points): 8 s on 4 vCPUs (AMD EPYC).", "BoltzTraP2, band interpolation and search for valleys (14 atoms, 42 bands, 149 irreducible k-points): 3 s on 4 vCPUs (AMD EPYC).", "Together these used 80 vCPU-minutes."]}}